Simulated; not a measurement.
{"formula": "Cs2AgInBr6", "space_group": "Fm-3m", "property": "effective masses", "method": {"name": "r²SCAN+rVV10 without spin–orbit coupling or phonons, as the bare bands' conductivity masses, averaged over each edge's carriers at 300 K", "program": "The DFT code and BoltzTraP2 26.3.1"}, "notes": ["The distance to the next band is the least at one k-point, among the states within 0.1 eV of the edge.", "Spin–orbit coupling on its heavy atoms can change the masses markedly.", "Spin–orbit coupling splits a degenerate valence top, and in our tests on nine cubic crystals made the holes' density-of-states mass 1.8 times lighter.", "The remaining notes are on the crystal's structure and ground state.", "r²SCAN+rVV10 puts Cu's and Ag's filled d levels too high, so such a compound's gap is typically 1 to 2 eV too narrow, and can close."], "caution": "Some of these results are doubtful; see the notes after them.", "structure": {"cell": {"a": 10.959}, "sites": [["Cs", "8c", 0.25, 0.25, 0.25], ["Ag", "4a", 0, 0, 0], ["In", "4b", 0.5, 0.5, 0.5], ["Br", "24e", 0.255, 0, 0]], "relaxed_in": "r²SCAN+rVV10", "starting_structure": "a calculated one from the Materials Project"}, "values": {"electron_mass_mₑ": 0.21, "electron_density_of_states_mass_mₑ": 0.21, "effective_density_of_conduction_states_at_300_K_per_cm3": 2.4e+18, "conduction_bottom_at": "Γ", "distance_to_the_next_conduction_band_eV": 4.23, "hole_mass_mₑ": 0.64, "hole_density_of_states_mass_mₑ": 4.0, "effective_density_of_valence_states_at_300_K_per_cm3": 2e+20, "valence_top_at": "Γ", "distance_to_the_next_valence_band_eV": 0.0}, "ground_state": {"method": "r²SCAN+rVV10", "program": "dft", "energy_above_hull_meV_per_atom": 0, "magnetic_order": "none"}, "notes_on_the_results": {"notes": ["Two bands meet at the valence top, to within 5 meV.", "The gap of these bands, 0.69 eV, is well under HSE06's with spin–orbit coupling, 1.26, so a light band's mass is probably too light."], "on_the_method": {"known_error": "These bands' gap is far from HSE06's, which our tests don't cover, and a light band's mass can then be off by a factor of two or more."}}, "run_times": {"this_property": ["r²SCAN+rVV10 single point with band energies, 2 runs (10 atoms, 4×4×4 k-mesh): 8 s (bands at 1 k-point) and 12 s (bands at 16 k-points) on 4 vCPUs (Intel Xeon).", "r²SCAN+rVV10 single point with band energies, 5 runs (10 atoms, 4×4×4 k-mesh): from 6 s (bands at 85 k-points) to 29 s (bands at 320 k-points) on 16 vCPUs, summing to 62 s.", "BoltzTraP2, band interpolation and Boltzmann transport (10 atoms, 3 bands, 288 irreducible k-points): 5 s on 4 vCPUs (AMD EPYC).", "Together these used 18 vCPU-minutes."]}}